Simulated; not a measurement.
{"property": "adsorption energy", "adsorbate": "CH3Cl", "adsorbate_name": "chloromethane", "adsorbate_formula": "CH3Cl", "surface": "α-cristobalite SiO₂(101) with 4.9 single silanols per nm²", "series": ["Adsorption of compounds of C on α-cristobalite SiO₂(101) with 4.9 single silanols per nm², changing the ligands", "Adsorption of CH3Cl on the metals, nitrides and oxides that meet in selective deposition, changing the surface"], "definition": "The energy of the slab with one adsorbate, less those of the relaxed clean slab and the free adsorbate, so that a negative one means binding. It has no zero-point, thermal or spin–orbit term.", "method": "Plane-wave PAW DFT, with a dipole correction and Gaussian smearing of 0.01 eV, extrapolated to none. r²SCAN+rVV10 relaxed the slabs at a cutoff of 570 eV with the Γ point. rev-vdW-DF2, RPBE-D3, HSE06-D3 and ωB97M-V are self-consistent single points on those structures, at 510 eV (570 for ωB97M-V). D3 is the dftd3 library's, with zero damping for RPBE and Becke–Johnson damping for HSE06. The free adsorbate is in a box, at Γ. The DFT code's cutoffs are the middle of a smooth edge, and its single points have its search for lower electronic states. The slab's runs have no spin, and that with the adsorbate was tested for a magnetic state.", "slab": "The slab was cut from the bulk crystal, with two sheets of tetrahedra. Its lowest layers are held at the bulk's places, and their cut bonds are capped with H. Its top was annealed with the learned potential PET-MAD-S 1.6, and r²SCAN+rVV10 then chose among several forms. Its cell has 64 O, 32 Si and 16 H, and one adsorbate on one side, which is 0.61 per nm².", "search": "The learned potential PET-MAD with D3 proposed poses from 80 starts and 48 further moves. DFT took a few steps in 10 trials, and went on to relax 4. The search was for the whole molecule, and didn't look for its reactions, whose products may lie much lower. Starts were put in contact, so a barrier may lie between the gas and a structure here.", "known_errors": "Against 14 measured energies of small molecules on hydroxylated silica, r²SCAN+rVV10 failed our check. It missed them by 0.51 eV on average (95% of their mean), mostly binding too strongly, and changes between like cases by 0.30 eV (326%). The other methods' errors in the energies were 83% in rev-vdW-DF2, 78% in RPBE-D3, 101% in HSE06-D3 and 93% in ωB97M-V. All but one of those cases set a powder against the best site of a small patch of glass, which has deep hollows and strained Si. They leave out additions across a Si–O bond, by a rule made after the first results. On quartz, the one crystal, r²SCAN+rVV10's error was 5%. None of those adsorbates had Cl. In 76 adsorptions of molecules on silicon and, less often, its oxide and nitride, mostly weak ones, the mean differences from our values corrected to CCSD(T) were 8% (0.05 eV) for r²SCAN+rVV10, 10% for rev-vdW-DF2, 12% for ωB97M-V, 15% for RPBE-D3 and 17% for HSE06-D3. In 70 random cases, two searches that were at least as thorough as this one differed by over 0.05 eV in five (by up to 1.2 eV, or about 50%), and in a sixth only one of them found a minimum with the molecule whole. So a lower structure is missed in a few per cent or more. In 25 cases, 1.3 to 2 times the area moved the energy by 0.02 eV on average (1%), and 0.19 at most. In 27 cases on nine crystalline faces, a slab half as thick again moved it by 0.01 eV on average (1%) and 0.08 at most, but on rutile TiO₂(110) the thickness moved it by up to 0.3 eV (12%).", "adsorption_energy_eV": {"r²SCAN+rVV10": -0.41, "rev-vdW-DF2": -0.37, "RPBE-D3": -0.35, "HSE06-D3": -0.42, "ωB97M-V": -0.39}, "agreement": "The 5 functionals agree on the sign. They span 0.07 eV, or 17% of r²SCAN+rVV10's value.", "in_r²SCAN+rVV10": {"geometry": {"about": "A bond here is a distance within 0.4 Å of the sum of two covalent radii, or 0.3 Å with H.", "binding": "No atom of it is within bonding distance of the surface. It accepts 1 hydrogen bond.", "hydrogen_bonds_ang": [{"surface O–H···Cl": 2.19}], "height_of_its_lowest_C_over_the_outermost_O_ang": 1.29, "its_most_changed_bonds_free_and_adsorbed_ang": {"C–Cl": [[1.784, 1.796]], "C–H": [[1.085, 1.087], [1.085, 1.085], [1.085, 1.085]]}, "largest_move_in_the_slab_but_for_H_ang": {"O": 0.17}, "shortest_distance_to_its_periodic_images_ang": 10.63}, "parts_of_the_energy_eV": {"straining_the_slab": 0.06, "straining_the_adsorbate": 0.0, "joining_the_two_in_those_shapes": -0.47}, "rVV10's_term_within_the_whole_eV": -0.15, "bader_charges_e": {"net_on_the_adsorbate's_atoms": 0.03, "at_its_closest_bonds_before_and_after": {"surface H (which had bonds to 1 O)": [0.62, 0.63], "adsorbate Cl (which had bonds to 1 C)": [-0.3, -0.3]}}, "dipole_of_the_free_adsorbate_debye": 1.95, "shift_of_the_vacuum_level_on_adsorption_eV": -0.08, "vibrations": {"about": "Harmonic and unscaled. The slab is fixed. Modes against the surface are rough, and those under 100 cm⁻¹ aren't listed.", "free_per_cm": [3167, 3167, 3063, 1478, 1477, 1372, 1031, 1030, 728], "adsorbed_per_cm": [3184, 3174, 3066, 1476, 1468, 1369, 1035, 1029, 700, 134, 112, 101], "change_of_zero_point_energy_on_adsorption_eV": 0.03}, "structure": {"about": "In Å, from the slab's nearest atom, with z along the outward normal.", "cell_ang": [[12.857, 0.0, 0.0], [-2.052, 12.692, 0.0], [0.0, 0.0, 25.0]], "adsorbate": ["C 2.97 0.17 0.69", "H 3.16 1.01 1.35", "H 3.81 -0.52 0.68", "H 2.73 0.50 -0.31", "Cl 1.56 -0.73 1.35"], "nearest_atoms_of_the_slab": ["H 0.00 0.00 0.00", "O 2.19 -1.28 -2.36", "O 3.23 -2.90 -0.62", "O 1.04 2.06 -1.91", "O 4.77 -1.15 -1.93", "O 3.56 2.21 -2.59", "H 0.69 -3.00 -0.51", "O -0.65 0.45 -0.56", "Si 3.51 -2.16 -2.03", "Si -0.25 1.08 -1.99", "Si 2.09 2.83 -2.87", "H 3.48 -3.83 -0.54", "O -0.19 -3.18 -0.86", "Si 5.11 2.58 -2.37", "O 5.35 3.22 -0.90"]}}, "orbital_levels_from_the_vacuum_eV": {"about": "A thin slab's edges differ from a thick crystal's, and may be those of either face. An empty level within 1.2 eV of the vacuum is left out.", "r²SCAN+rVV10": {"clean_slab_over_the_whole_zone": {"highest_filled": -8.31, "lowest_empty": -1.59}, "free_adsorbate": {"highest_filled": -7.33}, "with_the_adsorbate_on_the_mesh": {"highest_filled": -7.9, "lowest_empty": -1.5, "shares_of_those_on_the_adsorbate": [0.92, 0.06]}}, "HSE06": {"clean_slab_over_the_whole_zone": {"highest_filled": -9.17, "lowest_empty": -1.4}, "free_adsorbate": {"highest_filled": -8.07}, "with_the_adsorbate_on_the_mesh": {"highest_filled": -8.61, "lowest_empty": -1.31, "shares_of_those_on_the_adsorbate": [0.93, 0.08]}}}, "runs_below": "They are those on the slab with its adsorbate, and any that ran out of memory. The references' had like inputs, and are left out with their warnings. The first steps were stopped after six on purpose, which the DFT code can call a failure.", "run_times": ["search for poses with the learned potential PET-MAD-S 1.6.0 and D3 (117 atoms): 1,705 s on 16 vCPUs (AMD EPYC).", "r²SCAN+rVV10 first steps from several poses in the DFT code, 3 runs (117 atoms): 252 to 393 s each on 8 vCPUs (AMD EPYC, Intel Xeon).", "r²SCAN+rVV10 relaxation, 4 runs (117 atoms): 33 to 225 s each on 8 vCPUs (AMD EPYC).", "r²SCAN+rVV10 forces at displaced structures, for vibrations, in the DFT code (117 atoms): 703 s on 8 vCPUs (AMD EPYC).", "r²SCAN+rVV10 single point, 2 runs (117 atoms): 81 to 126 s each on 8 vCPUs (AMD EPYC).", "rev-vdW-DF2 and RPBE single points (117 atoms): 47 s on 8 vCPUs (AMD EPYC).", "HSE06 single point (117 atoms): 12 s on one H200.", "ωB97M-V single point (117 atoms): 17 s on one H200."]}